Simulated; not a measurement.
{"formula": "Cs2P2Se6", "space_group": "Immm", "property": "lattice thermal conductivity", "of": {"temperature_K": 300}, "method": {"name": "the phonons' Boltzmann equation with three-phonon, four-phonon and isotope scattering, and wave-like tunnelling between branches, on forces from r²SCAN+rVV10", "program": "The DFT code, phono3py 4.13 and FourPhonon 1.3, with our own scripts for the force constants", "known_error": "In our test of r²SCAN near 300 K on 7 crystals with such strongly damped phonons, it was typically a factor of 1.4 from the measured value, and mostly too low."}, "notes": ["The crystal is taken as perfectly ordered, and any mixing of its elements on one kind of site, as in a solid solution, would usually lower the conductivity, and greatly if their masses differ widely.", "The conductivity is a mean over directions, for the perfect lattice as it is at 0 K, whether or not that survives to this temperature.", "The force constants were fitted to the forces in 128 randomly displaced supercells, with Born charges found by perturbation theory with r²SCAN.", "The strongest bonds set the cubic forces' share, which says little of a loosely held atom.", "The carriers' medians are weighted by the heat that each mode carries, and that of the free path needn't be the product of the other two. These medians follow whichever modes still carry the heat, so more scattering can raise them.", "The carriers' speed along a direction is only its part that way, and the figures that name no direction are of the mean.", "Branches are counted from the lowest at each wavevector.", "The phonons' mesh has 882 wavevectors, and a listed mode's share of the heat is that of all its equivalent wavevectors together. The modes nearest Γ also stand for the longer waves that the mesh misses, so their shares, and those of the lowest frequencies, depend on the mesh. The four-phonon rates are sampled at random, so the lifetime and share of a mode that is scattered mostly that way can be far off.", "Tunnelling between branches is in the conductivity, and is left out of the shares of the heat and of the medians.", "An element's sites are numbered in the order in which the structure lists them.", "Wavevectors q are in the reciprocal axes of the conventional cell.", "The remaining notes are on the crystal's structure and ground state.", "The gap in r²SCAN+rVV10 is typically 20 to 30% too narrow, by our tests."], "caution": "Some of these results are doubtful; see the notes after them.", "values": {"conductivity_W_per_m_K": 0.6, "conductivity_by_axis_W_per_m_K": {"a": 0.85, "b": 0.37, "c": 0.57}, "isotopically_pure_conductivity_W_per_m_K": 0.6, "conductivity_in_100_nm_grains_W_per_m_K": 0.52, "conductivity_by_axis_within_one_100_nm_grain_W_per_m_K": {"a": 0.77, "b": 0.31, "c": 0.48}, "frequency_below_which_heat_is_carried_in_100_nm_grains_cm-1": {"50%": 29, "90%": 393}, "percent_of_heat_by_the_lowest_three_branches_in_100_nm_grains": 64, "lattice_thermal_diffusivity_mm2_per_s": 0.5, "isochoric_heat_capacity_MJ_per_m3_K": 1.19, "heat_carriers": {"median_free_path_nm": 8.0, "median_speed_km_per_s": 1.5, "median_lifetime_ps": 4.9, "percent_of_heat_capacity_that_carries_half_the_heat": 1.8}, "heat_carriers_along_the_best_direction": {"median_speed_km_per_s": 1.6, "median_lifetime_ps": 4.0, "percent_of_heat_capacity_that_carries_half_the_heat": 1.3}, "heat_carriers_along_the_worst_direction": {"median_speed_km_per_s": 0.97, "median_lifetime_ps": 7.8, "percent_of_heat_capacity_that_carries_half_the_heat": 0.42}, "frequency_below_which_heat_is_carried_cm-1": {"50%": 25, "90%": 145}, "percent_of_heat_by_frequency_cm-1": {"0 to 50": 80, "50 to 100": 8, "100 to 150": 2, "150 to 200": 0, "200 to 250": 0, "250 to 300": 0, "300 to 350": 0, "350 to 400": 1, "400 to 450": 7, "over 450": 2}, "percent_of_heat_by_branch": {"1": 18, "2": 28, "3": 22, "4": 8, "5": 4, "6": 2, "7 to 30": 17}, "modes_that_carry_the_most_heat": [{"branch": 3, "at": "q = (0, 0, 1/7)", "equivalent_wavevectors": 2, "frequency_cm-1": 12, "speed_km_per_s": 2.3, "lifetime_ps": 57, "percent_of_heat": 3.1}, {"branch": 2, "at": "q = (0, 1/7, 1/7)", "equivalent_wavevectors": 4, "frequency_cm-1": 8, "speed_km_per_s": 1.1, "lifetime_ps": 120, "percent_of_heat": 2.5}, {"branch": 3, "at": "q = (0, 1/7, 0)", "equivalent_wavevectors": 2, "frequency_cm-1": 11, "speed_km_per_s": 1.9, "lifetime_ps": 52, "percent_of_heat": 2.2}, {"branch": 3, "at": "q = (1/9, 1/7, 0)", "equivalent_wavevectors": 4, "frequency_cm-1": 16, "speed_km_per_s": 2.6, "lifetime_ps": 14, "percent_of_heat": 1.8}, {"branch": 3, "at": "q = (1/9, 0, 1/7)", "equivalent_wavevectors": 4, "frequency_cm-1": 17, "speed_km_per_s": 2.6, "lifetime_ps": 14, "percent_of_heat": 1.7}, {"branch": 3, "at": "q = (1/9, 0, 0)", "equivalent_wavevectors": 2, "frequency_cm-1": 15, "speed_km_per_s": 2.9, "lifetime_ps": 18, "percent_of_heat": 1.6}, {"branch": 2, "at": "q = (1/9, 0, 1/7)", "equivalent_wavevectors": 4, "frequency_cm-1": 12, "speed_km_per_s": 1.8, "lifetime_ps": 29, "percent_of_heat": 1.6}, {"branch": 2, "at": "q = (1/9, 1/7, 0)", "equivalent_wavevectors": 4, "frequency_cm-1": 11, "speed_km_per_s": 1.6, "lifetime_ps": 31, "percent_of_heat": 1.4}], "heat_capacity_weighted_anharmonic_linewidth_percent_of_frequency": 4.2, "cubic_forces_at_classical_thermal_displacements_percent_of_harmonic": 21, "four_phonon_percent_of_heat_carrying_phonons_scattering": 18, "tunnelling_percent_of_conductivity": 14}, "structure": {"cell": {"a": 7.417, "b": 8.857, "c": 9.808}, "sites": [["Cs", "4g", 0, 0.2692, 0], ["P", "4i", 0, 0, 0.3383], ["Se", "4h", 0, 0.1902, 0.5], ["Se", "8m", 0.2471, 0, 0.2264]], "relaxed_in": "r²SCAN+rVV10", "starting_structure": "a calculated one, made by putting other elements into a structure from the Materials Project or the Crystallography Open Database and relaxing it with the learned potential PET-OMat"}, "ground_state": {"method": "r²SCAN+rVV10", "program": "dft", "energy_above_hull_meV_per_atom": 0, "magnetic_order": "none"}, "notes_on_the_results": {"notes": ["The conductivity would be 37% higher without four-phonon scattering, and unchanged in the relaxation-time approximation. The rise without four-phonon scattering is more than those collisions' share suggests, partly since it rests on modes with little other scattering, which are sampled coarsely.", "Our own correction for the longest sound waves, which phono3py's mesh samples poorly, gives 8% of the conductivity.", "The grains' walls are taken to scatter every phonon. The conductivity in grains includes 0.08 W/(m K) of tunnelling, which was calculated again with the walls' scattering added to the modes' widths. The values by axis within one grain include tunnelling.", "Tunnelling isn't calculated again for the mean values without four-phonon scattering and with one isotope of each element, but is held at 0.08 W/(m K).", "By the fitted force constants, the lowest optical mode at Γ is 29 cm⁻¹, with 51% of its kinetic energy on Se (41% on Se2 and 10% on Se1) and 46% on Cs; and the lowest mode of the waves that double the cell, at q = (0, 1/2, 1/2), is 17 cm⁻¹, moving the atoms mostly along a, with 61% of its kinetic energy on Se (32% on Se1 and 29% on Se2) and 31% on Cs. Under 40 cm⁻¹ the fit can be off by tens of cm⁻¹, and can hide a weak instability. A mode can be low because its atoms are heavy, so these shares needn't show which atom is held most loosely.", "At 300 K its phonons are strongly damped. Heat then also shifts their frequencies, which is left out, and can change the value by a third or more.", "A separate calculation of its harmonic spectrum, by frozen waves, found no imaginary mode at its own wavevectors."]}, "run_times": {"this_property": ["Drawing of randomly displaced supercells: 1 s on 4 vCPUs (AMD EPYC).", "r²SCAN+rVV10 single point, 132 runs: from 6 s (30 atoms, 2×2×2 k-mesh) to 39 s (50 atoms, 6 k-points) on 16 vCPUs, summing to 29 min.", "r²SCAN DFPT permittivity and Born charges with their ground state (10 atoms, 96 k-points, further k-points of its own for the field's response): 42 s on 16 vCPUs (AMD EPYC).", "phono3py and FourPhonon, phonon Boltzmann transport with three-phonon scattering and randomly sampled four-phonon processes, after a fit of force constants to given forces (10 atoms, 882 three-phonon q-points): 2.5 min on 16 vCPUs (AMD EPYC).", "Together these used 8.5 vCPU-hours."]}}